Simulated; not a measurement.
{"film": "amorphous In–Ga–Zn oxide (In:Ga:Zn = 4:1:1)", "defect": "an oxygen vacancy", "method": "Plane-wave PAW DFT in VASP 6.6.1, with the potentials In_d, Ga_d_GW, Zn, O and H, at 450 eV, in a periodic amorphous cell of about 72 metal atoms, made self-consistent at the one k-point (¼, ¼, ¼). Each run begins with a rough one in PBEsol, which in a charged cell gives a BRMIX warning, as it starts from neutral atoms. Every run is a single point at a structure that r²SCAN relaxed in our DFT code, in a cell that a learned potential had quenched. A defect's structure is a minimum from a search about one site. It needn't be the lowest there, nor its charge the stable one. The cell has one defect for about 100 O, and a uniform background cancels any charge. Its O are matched to the perfect film's by the least movement, which also names any vacant site, and a distance from the defect is from the nearest of that site and its H. The O K edge is the absorption of X-rays by one O's 1s electron, in the dipole approximation, as the mean of three polarisations. The cell is made self-consistent, without spin, with a whole 1s electron or half of one taken from that O and from the cell, in the meta-GGA r²SCAN or LAK. With that density held, the empty levels are found at four special k-points. A line's energy is its level, plus the cost in total energy of the whole hole in the same functional, plus one constant for each method, which puts crystalline ZnO's highest peak at 537.6 eV, the median of seven published spectra, which span 1.1 eV. Lines are Gaussians, 1 eV wide at half height, and there are no vibrations or excitations of a second electron. Everything is for 528 to 548 eV. The edge is where the cross-section first reaches 0.25 Mb, the mean energy is weighted by it, and a peak is a maximum that stands out by 3% of the highest. An initial-state shift is the depth of r²SCAN's 1s level with no hole, less the mean in the perfect cell. For that, the levels of the half of the atoms that lie furthest from the defect are aligned with the perfect cell's. The O is the hydroxyl's, or at a vacancy the one within 4 Å whose level the vacancy changes most, up or down. It's compared with the O at the same site of the perfect film. A film's spectrum would be the mean over all its O. In, Ga and Zn count as bonded to O within 2.65, 2.35 and 2.5 Å, and to H within 2.45, 2.2 and 2.25, and H to O within 1.3.", "film's_making": "The film is modelled by 7 cubic, periodic and stoichiometric cells of 174 atoms, with no surface and no hydrogen of their own. A learned potential cooled each from a melt, at 10 K/ps from 1,900 to 700 K, at no pressure. 1 more of this film's cells was dropped for beginning to crystallise. r²SCAN relaxed the cells to zero pressure, though a cube keeps a shear stress of about 1 GPa, and aged them: it put a vacancy (neutral, and +2) or a proton at each O, or a hydride beside each metal atom, relaxed, undid that and relaxed again, and kept any form that was over 0.04 eV lower with no O–O or metal–metal bond. A wider search can still find lower ones. A sputtered or ALD film isn't made so, and its structure may differ.", "known_errors": "At three sites in r²SCAN with a whole hole, a 3×3×3 mesh in place of the four k-points changed the cross-section by 1% on average, and moved the edge and peaks by at most 0.1 eV, though a faint peak can come or go. No larger cell was tried, and no second code has repeated a spectrum.", "lab_check": "Six measured peaks of crystalline β-Ga₂O₃, In₂O₃ and Mg(OH)₂ were compared with our nearest ones. On the scale that we had fixed beforehand, from the highest peaks of ZnO and MgO, r²SCAN's with a whole hole were 1.0 eV off on average, or 30% of the peaks' spacing, which misses our bar of 15%. That matched different peaks of MgO, so after seeing the spectra we set the scale here on ZnO alone. On it the miss is 0.5 eV (15%) with a whole hole in either functional, which is no fresh test. Half a hole does as well on the oxides, but gives no separate first peak in the hydroxide. The heights weren't checked, and we found no measured spectrum of a film like these or of a defect.", "series": "O K edges: oxygen vacancies in amorphous In–Ga–Zn oxide (In:Ga:Zn = 4:1:1)", "cell": {"name": "cell 2, site 130", "atoms_with_no_defect": "In48 Ga12 Zn12 O102", "side_Å": 13.23, "film's_density_g/cm³": 6.37}, "charge": "0", "metals_about_the_vacant_site_in_the_perfect_film": "In3Zn", "atoms_within_4_Å_of_the_defect_or_described_below,_by_their_numbers_in_this_cell,_xyz_in_Å": "the vacant site: 0.00 0.00 0.00; In 16: -1.19 -1.52 -0.24; In 37: 1.32 0.38 -1.41; In 28: -1.60 1.48 0.99; O 142: 2.51 -0.01 0.49; Zn 64: 1.48 -1.35 1.79; O 95: -2.76 -0.09 0.19; O 139: -0.47 -2.01 1.86; O 108: -1.70 -0.98 -2.26; O 168: 0.85 -0.02 3.05; O 112: -1.81 2.26 -1.41; O 132: -0.30 2.87 1.69; O 128: 2.28 2.37 -0.62; O 147: -0.23 -3.24 -0.96; O 72: 1.98 -1.67 -2.28; O 155: 0.54 1.34 -3.24; O 131: 2.42 -2.59 0.48; Ga 54: 1.58 -3.05 -1.05; O 97: -2.22 0.44 2.79; Ga 51: 3.25 1.62 0.86; In 26: -3.07 0.58 -2.22; In 9: 0.78 3.79 0.15; In 0: -0.86 -0.88 3.76", "about_this_form": ["In r²SCAN this form's highest filled level lies over the conduction edge or within 0.3 eV of it, so in a larger cell the band may take its electrons."], "O": "atom 168", "is": "the most changed O within 4 Å", "neighbours_(and_how_many_O_each_metal_has)": "Zn at 1.94 Å (5 O), In at 2.04 Å (6 O), In at 2.05 Å (5 O)", "from_the_defect_Å": 3.16, "in_the_perfect_film": "Zn at 1.92 Å (5 O), In at 2.00 Å (5 O), In at 2.06 Å (6 O)", "moved_from_there_Å": 0.27, "initial-state_shift_in_r²SCAN_eV": -0.65, "of_which_the_change_from_the_perfect_film_eV": -0.32, "absorption_in_the_perfect_film": {"cross-section_in_Mb_at_every_0.5_eV_from_528_eV": {"r²SCAN, whole hole": "0.00 0.00 0.00 0.00 0.02 0.05 0.13 0.25 0.40 0.64 0.77 0.75 0.74 0.79 0.82 0.85 0.82 0.67 0.62 0.62 0.58 0.52 0.51 0.51 0.49 0.44 0.42 0.41 0.38 0.36 0.38 0.45 0.53 0.53 0.48 0.48 0.50 0.45 0.40 0.38 0.37", "r²SCAN, half a hole": "0.00 0.00 0.00 0.01 0.04 0.09 0.16 0.26 0.44 0.63 0.72 0.73 0.74 0.76 0.89 1.06 1.03 0.88 0.79 0.75 0.68 0.63 0.61 0.60 0.58 0.58 0.56 0.50 0.42 0.40 0.44 0.54 0.62 0.59 0.58 0.60 0.55 0.49 0.46 0.44 0.40", "LAK, whole hole": "0.00 0.00 0.00 0.00 0.02 0.06 0.14 0.26 0.40 0.63 0.74 0.74 0.75 0.81 0.82 0.83 0.77 0.62 0.58 0.60 0.56 0.50 0.48 0.49 0.46 0.43 0.40 0.39 0.38 0.36 0.38 0.45 0.53 0.52 0.47 0.48 0.49 0.43 0.38 0.37 0.36"}, "peaks_in_eV_(and_Mb)": {"r²SCAN, whole hole": "533.0 (0.78), 535.7 (0.86), 544.2 (0.55)", "r²SCAN, half a hole": "535.7 (1.08), 544.1 (0.62)", "LAK, whole hole": "535.6 (0.83), 544.2 (0.54)"}, "edge_eV": {"r²SCAN, whole hole": 531.51, "r²SCAN, half a hole": 531.47, "LAK, whole hole": 531.48}, "mean_energy_eV": {"r²SCAN, whole hole": 538.79, "r²SCAN, half a hole": 538.92, "LAK, whole hole": 538.75}}, "absorption_with_the_defect": {"cross-section_in_Mb_at_every_0.5_eV_from_528_eV": {"r²SCAN, whole hole": "0.00 0.00 0.00 0.01 0.04 0.10 0.18 0.29 0.44 0.63 0.77 0.79 0.70 0.61 0.59 0.61 0.70 0.75 0.69 0.63 0.57 0.55 0.62 0.64 0.58 0.55 0.55 0.56 0.53 0.53 0.58 0.57 0.48 0.41 0.38 0.34 0.30 0.27 0.27 0.28 0.30", "r²SCAN, half a hole": "0.00 0.00 0.01 0.04 0.09 0.15 0.23 0.33 0.45 0.61 0.78 0.82 0.73 0.66 0.65 0.72 0.82 0.82 0.77 0.71 0.66 0.71 0.76 0.73 0.68 0.70 0.71 0.65 0.59 0.63 0.71 0.70 0.61 0.54 0.48 0.40 0.35 0.33 0.33 0.33 0.33", "LAK, whole hole": "0.00 0.00 0.00 0.01 0.05 0.11 0.18 0.30 0.44 0.61 0.75 0.77 0.69 0.60 0.59 0.63 0.70 0.72 0.66 0.60 0.54 0.53 0.59 0.60 0.56 0.52 0.53 0.54 0.53 0.53 0.57 0.56 0.47 0.40 0.37 0.33 0.29 0.27 0.27 0.28 0.30"}, "peaks_in_eV_(and_Mb)": {"r²SCAN, whole hole": "533.3 (0.80), 536.4 (0.75), 539.3 (0.65), 543.2 (0.59)", "r²SCAN, half a hole": "533.4 (0.83), 536.2 (0.83), 539.1 (0.76), 540.9 (0.72), 543.2 (0.73)", "LAK, whole hole": "533.3 (0.78), 536.3 (0.72), 539.3 (0.61), 543.2 (0.58)"}, "edge_eV": {"r²SCAN, whole hole": 531.33, "r²SCAN, half a hole": 531.09, "LAK, whole hole": 531.31}, "mean_energy_eV": {"r²SCAN, whole hole": 538.62, "r²SCAN, half a hole": 538.8, "LAK, whole hole": 538.59}}, "change_from_the_perfect_film_eV": {"edge": {"r²SCAN, whole hole": -0.18, "r²SCAN, half a hole": -0.38, "LAK, whole hole": -0.17}, "mean energy": {"r²SCAN, whole hole": -0.16, "r²SCAN, half a hole": -0.12, "LAK, whole hole": -0.16}}, "run_times": ["r²SCAN ground state, with core levels and field gradients, in VASP, 2 runs (173 to 174 atoms): 924 to 943 s each on 16 vCPUs (AMD EPYC).", "r²SCAN single point with a core hole, and its absorption at that density, in VASP, 2 runs (173 to 174 atoms): 3,076 to 4,186 s each on 16 vCPUs (AMD EPYC).", "r²SCAN single point with half a core hole, and its absorption at that density, in VASP, 2 runs (173 to 174 atoms): 1,888 to 2,629 s each on 16 vCPUs (AMD EPYC, Intel Xeon).", "LAK single point with a core hole, and its absorption at that density, in VASP, 2 runs (173 to 174 atoms): 4,423 to 4,428 s each on 16 vCPUs (AMD EPYC).", "LAK ground state, with core levels and field gradients, in VASP, 2 runs (173 to 174 atoms): 892 to 1,114 s each on 16 vCPUs (AMD EPYC, Intel Xeon)."]}